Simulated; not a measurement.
{"formula": "CdZn2Te3", "space_group": "Cc", "property": "point defect", "of": {"defect": "Te vacancy", "site": ["Te", "4a", 0.133, 0.2598, 0.8716]}, "method": {"name": "r²SCAN+rVV10 supercell at one k-point, searched from several starting structures in PBEsol, corrected for its size, and set against HSE06's band edges", "program": "VASP 6.6.1, with our DFT code for the band edges and the permittivity, and pydefect 0.10.1 for the correction", "known_error": "Seven anion vacancies' levels were 0.6 eV from measured ones on average; formation energies were 0.5 eV off for Schottky and Frenkel pairs, nearly all in halides, and a like calculation of neutral oxygen vacancies was 0.8 eV off."}, "notes": ["Charges from +2 to −4 were calculated, in a supercell of 48 atoms whose images lie 11.6 Å apart. There, at one mean-value k-point, away from Γ, VASP relaxed 25 defect structures with PBEsol, and then, with r²SCAN+rVV10, the best at each charge that the defect held. A relaxation stops, often at its first step in the second functional, once it is predicted to gain under 4 meV more in the first or 8 meV in the second, and that gain is counted. One that runs out of steps may have up to 50 meV left. The size correction (after Kumagai and Oba) uses a static permittivity of 10.4 to 10.5 by axis. Of three sites it is on the one that is lowest at a charge of +2, by 0.01 and 0.05 eV in PBEsol. Its other charges were started only there, and on another site its levels may differ.", "The remaining notes are on the crystal's structure and ground state.", "The gap in r²SCAN+rVV10 is typically 20 to 30% too narrow, by our tests.", "With spin–orbit coupling a gap in r²SCAN+rVV10 is usually too narrow, so it needn't be nearer the real one than the gap without."], "caution": "Some of these results are doubtful; see the notes after them.", "values": {"host_band_gap_eV": 2.01, "stable_charges": [2, 0, -2], "further_charges_may_be_stable": true, "transition_levels": [{"charges": "+2/0", "above_valence_band_eV": 0.76, "below_conduction_band_eV": 1.25}, {"charges": "0/-2", "above_valence_band_eV": 1.49, "below_conduction_band_eV": 0.52}], "formation_energy_with_fermi_level_at_valence_band_top_eV": {"+2": 0.61, "+1": 1.77, "0": 2.13, "-1": 3.85, "-2": 5.12, "-3": 7.56, "-4": 9.78}, "formation_energy_with_fermi_level_in_mid_gap_eV": 2.13, "growth_for_these_energies": {"favours_the_defect": "most", "chemical_potentials_from_elements_at_0_K_eV": {"Te": -1.03}, "in_equilibrium_with": ["the phases into which the crystal would decompose, in its place", "elemental Cd", "solid CdTe from the Materials Project"]}, "opposite_growth": {"chemical_potentials_from_elements_at_0_K_eV": {"Te": 0.0}, "in_equilibrium_with": ["the phases into which the crystal would decompose, in its place", "elemental Te"], "adds_to_formation_energy_eV": 1.03}, "capture_of_a_carrier": {"charge_before": 1, "captures": "hole", "zero_phonon_line_eV": 1.16, "relaxation_energy_eV": 0.96, "mean_phonon_energy_meV": 9, "huang_rhys_factor": 111.4, "classical_barrier_to_nonradiative_capture_eV": 0.01, "emission_peak_if_radiative_eV": null, "emission_width_at_300_K_eV": null}}, "structure": {"cell": {"a": 7.614, "b": 13.23, "c": 7.596, "beta": 109.18}, "sites": [["Cd", "4a", 0, 0.086, 0], ["Zn", "4a", 0.0006, 0.4169, 0.0019], ["Zn", "4a", 0.0008, 0.2542, 0.5026], ["Te", "4a", 0.1092, 0.4183, 0.3699], ["Te", "4a", 0.133, 0.2598, 0.8716], ["Te", "4a", 0.1357, 0.0927, 0.3904]], "relaxed_in": "r²SCAN+rVV10", "starting_structure": "a calculated one from the Alexandria database"}, "ground_state": {"method": "r²SCAN+rVV10", "program": "our DFT code", "energy_above_hull_meV_per_atom": 5, "magnetic_order": "none"}, "notes_on_the_results": {"notes": ["Aligned by the mean electrostatic potential, HSE06's valence-band top lies 0.25 eV below r²SCAN+rVV10's, and its conduction-band bottom 0.21 eV above r²SCAN+rVV10's, whose gap is 1.56 eV with the supercell's settings. These values leave out spin–orbit coupling, which narrows the ground state's gap by 0.27 eV. Unless it is said below, a deep level stays put while those edges move, so its depth changes by that edge's shift.", "The level (+2/0) takes more than one electron at once (negative U), and there the charge +1 lies 0.40 eV higher. The level (0/−2) takes more than one electron at once (negative U), and there the charge −1 lies 0.22 eV higher.", "At a charge of +2, its 3 nearest Zn (at first 2.65 Å away) move about 0.65 Å outwards, and its nearest Cd (at first 2.81 Å away) moves about 0.65 Å outwards. At a charge of 0, one Cd atom nearby moves 1.2 Å towards the site, and then has 1 Zn at 2.67 Å and 3 Te at 3.04 to 3.21 Å. At a charge of −2, one Cd atom nearby moves 1.2 Å towards the site, and then has 1 Zn at 2.65 Å and 3 Te at 3.09 to 3.20 Å.", "At a charge of −4 it or the atoms near it can rearrange, but the best such structure that was found misses being stable by 0.64 eV where it comes nearest: one Zn atom nearby moves 1.9 Å towards the site, and then has 2 Zn at 2.47 Å, 1 Cd at 2.81 Å and 1 Te at 2.81 Å.", "These energies put the crystal 5 meV per atom above its competing phases of other formulas, which is within the functional's error, so it is taken as level with them, which narrows the chemical potentials' range or fixes them.", "At a charge of +1 the defect can capture a hole from the valence-band top, which frees 1.16 eV. The atoms then move, by 13.9 amu^½ Å in mass-weighted distance, and give 0.96 eV to phonons, so the emission peaks at 0.20 eV. Of that relaxation, 0.09 eV is the correction for the cell's size, mostly for the ions' polarisation beyond it. The motion and its forces are only those within the cell. By the forces that set off that motion, the phonons' mean energy is 9 meV, and so the Huang–Rhys factor is 111. That makes the band 0.21 eV wide at half its height in the cold, and 0.53 eV at 300 K. The two states' parabolas cross 0.01 eV up, which is the classical barrier to capture without light. Any error in HSE06's gap passes into these energies. This capture is at the level (+2/+1), 1.16 eV above the valence-band top and 0.85 eV below the conduction-band bottom. That isn't among the levels above, since the state at a charge of +1 misses being stable by 0.40 eV where it comes nearest. In that state, with one unpaired electron and 47% of the atoms' spin on one Cd, its 3 nearest Zn (at first 2.65 Å away) move about 0.55 Å outwards, and its nearest Cd (at first 2.81 Å away) moves about 0.6 Å inwards. Stiff modes rule the phonons' mean energy, so the Huang–Rhys factor is a lower bound. By these energies so much of what the capture frees goes to phonons that it would hardly give light, so its peak and width are only for information. In our tests in GaN, this method's emission peaks were 0.15 to 0.9 eV too low.", "A separate search, for the crystal's doping limits, found this defect lower, with a formation energy at the valence-band top of 4.82 eV at a charge of −2, though perhaps on another site. So a stable charge or a level may be missing or wrong here.", "The size correction reaches 3.1 eV, so the energy at a charge of −3 and −4 is less sure. Only the nearest neighbours are listed, so longer bonds may be left out."]}, "run_times": {"this_property": ["Our DFT code, r²SCAN single point, 2 runs (12 atoms): 14 s (3×3×3 k-mesh) and 1.9 min (5×5×5 k-mesh) on 4 vCPUs.", "Our DFT code, r²SCAN single point with band energies (12 atoms, 3×3×3 k-mesh, bands at 72 k-points): 14 s on 16 vCPUs (AMD EPYC).", "Our DFT code, r²SCAN single point with band energies (12 atoms, 3×3×3 k-mesh, bands at 5 k-points): 17 s on 4 vCPUs (Intel Xeon Platinum 8488C).", "Our DFT code, HSE06 single point (12 atoms, 3×3×3 k-mesh): 80 s on 16 vCPUs (Intel Xeon).", "Our DFT code, r²SCAN single point with band energies (12 atoms, 4×4×4 k-mesh, bands at 4 k-points): 27 s on 4 vCPUs (Intel Xeon Platinum 8488C).", "Our DFT code, r²SCAN DFPT Γ-point phonons, permittivity and Born charges with their ground state (12 atoms, 36 k-points, 135-point k-mesh for the density and further k-points of its own for the field's response): 2.5 min on 16 vCPUs (AMD EPYC).", "pydefect, finite-size charge corrections, 30 runs: 1 to 3 s each on 4 vCPUs (AMD EPYC), summing to 64 s.", "Its runs, timed or not, include those on the perfect crystal, and any on an element, but not those behind its hull of competing phases."]}}